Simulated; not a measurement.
{"formula": "HfPdAl2", "space_group": "Cmcm", "property": "optical response and colour of a metal", "method": {"name": "r²SCAN", "program": "dft", "known_error": "In our tests on 21 metals, its reflectance near 633 nm missed the measured one by 4 percentage points in the median, but by 19 to 28 in copper, TiN and AuAl₂, and in an earlier test by 38 in VN."}, "notes": ["The spectrum is that of independent particles, without local fields or spin–orbit coupling. The free electrons' damping isn't calculated, but taken as 0.1 eV. The transitions between bands are smeared by 0.1 eV, and their lifetimes, which would smooth peaks and dips, are left out.", "A reflectance is a flat surface's at normal incidence, and the colour is that of its mirror reflection in daylight. They and ε are means over polarisations. The film is free-standing and has that mean ε, and the sunlight is AM1.5G. The sphere is far smaller than the wavelength, and a value for a range is a mean over photon energy.", "The lowest plasmon is taken as the first energy at which ε₁ rises through zero with an ε₂ under 2, or under 5 if that zero is sharp. The strongest peak of energy loss can lie far higher. Over 8 eV ε₁ often grazes zero, so the plasmon can be many eV wide, and another zero could have counted. Its energy hasn't been tested against measurement."], "values": {"unscreened_plasma_energy_of_free_electrons_eV": 4.05, "least_unscreened_plasma_energy_over_polarisations_eV": 3.72, "polarisation_of_plasmon_and_onset": "along b", "lowest_plasmon_eV": 16.14, "interband_onset_eV": null, "reflectance_percent": {"450 nm": 50, "550 nm": 56, "633 nm": 55, "650 nm": 56}, "permittivity_at_633_nm": {"ε1": 0.93, "ε2": 24}, "interband_ε2": {"0.5 eV": 23, "0.75 eV": 20, "1 eV": 22, "1.25 eV": 31, "1.5 eV": 30, "2 eV": 23, "3 eV": 12, "5 eV": 10}, "colour_CIELAB": {"L*": 79, "a*": -1, "b*": 5, "C*": 5}, "sunlight_absorbed_by_an_opaque_piece_percent": 45, "daylight_through_a_10_nm_film_percent": 22, "width_of_hyperbolic_range_eV": 0.0, "absorption_of_a_small_sphere_in_water_um2_per_um3": {"400 to 700 nm": 15, "700 to 1350 nm": 4.4}, "mean_interband_ε2_from_800_to_2500_nm": 25}, "structure": {"cell": {"a": 4.196, "b": 9.823, "c": 6.501}, "sites": [["Hf", "4c", 0, 0.0698, 0.25], ["Pd", "4c", 0, 0.7909, 0.25], ["Al", "8f", 0, 0.3683, 0.0488]], "relaxed_in": "r²SCAN", "starting_structure": "a calculated one from the Alexandria database"}, "ground_state": {"method": "r²SCAN", "program": "dft", "energy_above_hull_meV_per_atom": 47, "magnetic_order": "none"}, "notes_on_the_results": {"notes": ["The free electrons' plasma energy is 4.05 eV (4.0 along a, 4.4 along b and 3.7 along c). The plasmon is given for light polarised along b, where the crystal conducts best. That polarisation's ε₁ first rises through zero at 0.88 eV, but with an ε₂ of 20 that is too damped to count as a plasmon. The lowest zero that is sharp, or has little loss, is the plasmon at 16.14 eV.", "Up to 8 eV, the mean ε₂ of the transitions between bands has a local peak of 32 at 1.4 eV. For light polarised along b, the ε₂ of the transitions between bands is already over 1 at 0.3 eV, the lowest energy that is looked at, so no onset is given. A clear window, in which it stays under 1 just above the plasmon, is looked for only where the plasmon lies under 5 eV.", "At 633 nm, depending on the polarisation, it reflects 52% along a, 59% along b and 55% along c, a contrast of 7 points.", "The absorption of a small sphere of it in water has no strong, clear peak between 0.5 and 5 eV, but rises to 44 μm² per μm³ by 5 eV. The sphere's plasmon needs ε₁ near −3.5 and a small ε₂.", "From 1.96 eV to 4.21 eV, ε₁ is negative for one polarisation and positive for another, and that is the widest of several such stretches. But to count as hyperbolic it has to be larger in size than ε₂ in both, and no such range is 0.05 eV wide. Within that stretch it comes nearest at 2.81 eV, where ε is 4.8 + 9.2i along a, −5.3 + 11i along b and −3.3 + 21i along c."]}, "run_times": {"this_property": ["r²SCAN single point with independent-particle optics (8 atoms, 540 k-points, 270-point k-mesh for the optics, 113 bands, k·p interpolation between the k-points): 2.3 min on 4 vCPUs (Intel Xeon)."]}}